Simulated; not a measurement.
{"film": "amorphous In–Hf oxide (In:Hf = 5:1)", "defect": "one added H", "series": "Added H atoms in amorphous In–Hf oxide (In:Hf = 5:1), from site to site", "method": "Plane-wave PAW DFT in our DFT code, at the one k-point (¼, ¼, ¼) and at the film's own fixed lattice. r²SCAN found the structures, with the middle of a smooth cutoff at 330 eV in the searches and then at 540 eV. HSE06, DD-PBE0 and HISS are single points at those structures, at 510 eV. DD-PBE0 has 1/ε∞ = 0.243 of exact exchange, by the film's calculated ε∞, and HISS is a double range-separated hybrid. An even number of electrons was relaxed without spin, and then tested for a lower magnetic state in r²SCAN, but in the hybrids only at saddles with a narrow gap. \"HSE06, relaxed\" is no single point, but has each structure converged again in HSE06. At each charge DFT relaxed starting structures about the site, and for a full shell that stayed there a learned potential proposed more. The lowest form at the site was taken, which needn't be the lowest in the cell. Where hops were searched, it then settled, step by step, into any lower minimum that it reaches with its electrons kept, either over less than 0.2 eV or, if that minimum is no hop away, by a way no higher than its lowest hop. Values are for the settled form unless they say otherwise. H was searched throughout one sphere, of radius 3.5 Å about an O, so its forms lie at different places. At +1 it's a hydroxyl. At −1 it was searched as H⁻ on metal, and separately as a hydroxyl beside two electrons that metals trap within 4.2 Å of the H, and a level takes the lower of those in each method unless it says otherwise. That second search mostly began by drawing two metals together as the O between them made way, or by making room for a lone pair on any Sn, Sb or Ge. It had no learned potential, hops or settling, so how fast its form arises is unknown, and charge 0 wasn't started from it. A formation energy has the Fermi level at the conduction edge, counts O from ½O₂ and H from ½H₂ at rest, and has Kumagai and Oba's correction for a charge's images. A level (q/q′) is the Fermi level at which those charges tie. Levels are counted from the same method's conduction edge in the perfect cell, with its atoms at rest, so a negative one is in the gap and a positive one in the band. That edge is at Γ, from a 2×2×2 mesh. Electrons that spread over more than a quarter of the atoms are the band's, and give no value. Atoms' shares and charges, lengths and harmonic wavenumbers are r²SCAN's. A free energy adds the ideal gas and three modes for each atom that comes or goes, and no other change in the film's vibrations or edges. To see whether the glass itself had relaxed, each full shell's form was undone, with any missing O put back in the best of up to 25 holes. A form one hop away wasn't, and may include such a gain. It's the end of one of the lowest few hops, and others may end lower. A metal counts as bonded to O and to H within 2.65 and 2.45 Å for In and 2.75 and 2.45 Å for Hf. A bond to O is broken or made if it passes that by 0.15 Å on both sides. Coordinates are in Å from the O, the vacant site, the H or the middle of two H.", "film's_making": "The film is modelled by 6 cubic and periodic cells of 155 atoms, with no surface and no hydrogen of their own. They're fully oxidised (In at +3, Hf at +4), so no cation dopes them, and they have no carriers. A learned potential cooled each from a melt, at 30 K/ps from 1,900 to 700 K, at no pressure. Its cations began mixed at random, and cells so small can't show whether they would separate. 5 more of this film's cells were dropped for beginning to crystallise. r²SCAN relaxed the cells to zero pressure, though a cube keeps a shear stress, mostly of 1 to 2 GPa, and aged them: it put a vacancy (neutral, and +2) or a proton at each O, or a hydride beside each metal atom, relaxed, undid that and relaxed again, and kept forms that were over 0.04 eV lower with no O–O or metal–metal bond. A wider search can still find lower ones. A sputtered or ALD film isn't made so, and its structure may differ.", "known_errors": "A random sample of defects was repeated, across some tens of amorphous oxides of In or Sn with various other cations. At the same structures, 34 r²SCAN levels differed in VASP by 0.03 eV, and 70 formation energies by 0.05 (root mean squares; 2 and 4% of the gap). From each method's conduction edge, 136 levels lay on average 0.53 eV higher in r²SCAN than in the RPA with G₀W₀'s edge, and 0.38 higher in HSE06 (20 and 14% of G₀W₀'s gap). DD-PBE0's and HISS's differed from the RPA's by 2 and 4% of it (root mean squares), though their gaps are 19 and 23% wider. None of those was a one-electron level, or that of a hydroxyl's own search. At 16 sites in ten oxides with other cations than In, Ga and Zn, about 50% more starts were added to r²SCAN's search for a hydroxyl at −1. Fourteen kept their energy within 0.05 eV. One came out 0.09 eV higher, and one 0.74 lower, which lowers its level by about a third of r²SCAN's gap. The following tests are of the same methods in amorphous In–Ga–Zn oxides. At 34 sites r²SCAN's search was repeated with twice the effort and another seed. Of their 60 forms, 49 kept their energy within 0.05 eV. Seven came out lower, by up to 0.4 eV (about 30% of r²SCAN's gap), and four higher, by up to 0.75. Forms in five compositions were relaxed again in cells eight times as large, in r²SCAN at the lower cutoff and with no new search. Some bare vacancies then gave their electrons to the band, and fell by 0.4 to 1.5 eV (30% of r²SCAN's gap or more), so the small cell can hold forms that a film wouldn't. They were all three neutral ones whose filled level lay within 0.3 eV of the conduction edge, three of 13 from there to 0.7, and seven of nine at +1 within 0.6, but none of 13 deeper forms. With electrons kept at the defect, 39 levels moved by 0.05 eV (root mean square; 4% of that gap), and 81 formation energies by 0.06, but 20 others, in which more than five atoms move over 0.5 Å, by 0.18 (15%). Those tests were made before the hydroxyl was searched at −1. With about twice the starts its energy stayed within 0.05 eV at 17 of 24 sites, fell at six, by up to 0.3 eV (about 25% of r²SCAN's gap), and rose at one, by 0.4. A site then also starts from the whole cell's other minima, which lowered about one in eight, by a median of 0.3 eV and up to 1.2. Others may be missed by as much. In cells eight times as large, 20 forms with two electrons trapped beside one H were relaxed again too. Five of the nine whose filled level lay over r²SCAN's conduction edge or within 0.3 eV of it gave them to the band, but none of 11 deeper ones. With their electrons kept, their levels moved by 0.05 eV (root mean square; 3% of r²SCAN's gap). With the hydroxyl, 13 r²SCAN levels differed in VASP by 0.02 eV (2% of the gap), and 11 lay on average 0.57 eV over the RPA's, HSE06's 0.36 over, DD-PBE0's 0.04 under and HISS's 0.06 over (19, 12, 1 and 2% of G₀W₀'s gap). The correction for images puts its whole charge at the H, which by a model of two point charges lowers its level by about 0.02 eV.", "lab_check": "Nothing that this method gives for defects in this film has been checked against measurements. Against six measured amorphous oxides with Sn or Mg, HSE06's gaps were on average 31% too narrow, and HISS's and DD-PBE0's 12 and 15% off (root mean squares). What follows is of the same method in oxides of In, Ga and Zn alone. We found no measured thermodynamic level or formation energy of this defect in an amorphous film, so those and their trends with composition are unchecked. r²SCAN and HSE06 make H a shallow donor in crystalline ZnO, In₂O₃ and β-Ga₂O₃, as H or muonium is observed to be, while DD-PBE0 and HISS put its (+1/−1) level 0.3 eV under β-Ga₂O₃'s conduction edge. In dense amorphous InGaZnO₄ each method makes the lowest H⁺ stabler than the lowest H⁻ up to the conduction edge, in all eight cells, and in HSE06 no neutral atom was stable at any of 58 sites, as measured carriers and muons imply. A hydroxyl beside two trapped electrons, which was searched after that check, is stabler than the cell's lowest H⁺ at the edge in one of them in DD-PBE0 and HISS, and in none in r²SCAN or HSE06. With no bar set, H⁻'s filled level there (at the 50 or so sites where it stood out from the valence band) was on average 27% shallower in HSE06 than a measured state that grows with H but may be OH's, and 3 to 6% deeper in HISS and DD-PBE0. Five of hydrogen's harmonic wavenumbers in crystalline ZnO and In₂O₃ were 5.3% from measured ones in r²SCAN (root mean square, with the stretches' anharmonicity taken out), which just misses our bar of 5%. HSE06's gap of amorphous InGaZnO₄ is 21% under measured ones, and DD-PBE0's and HISS's are 8 to 9% over.", "cell": {"atoms": "In50 Hf10 O95", "side_Å": 12.62, "film's_density_g/cm³": 7.47}, "site": "cell 3, site 86, an O that was chosen at random, apart from its cell's others", "cell's_gap_eV": {"r²SCAN": 1.57, "HSE06": 2.5, "DD-PBE0": 3.13, "HISS": 3.4, "HSE06, relaxed": 2.55}, "calculated_static_permittivity_in_the_correction": 18.2, "charges": [{"charge": "+1", "starting_structures": "55, of which 9 went to another place or bonding", "hydrogen_is": "a hydroxyl", "hydrogen": [{"nearest_O_Å": 0.985, "next_O_Å": 1.82, "between_those_O_Å": 2.65, "nearest_O's_metals": "In at 2.22 Å (6 O), In at 2.40 Å (5 O), Hf at 2.43 Å (7 O)", "Bader_charge_e": 0.6}], "from_the_chosen_site_Å": 1.15, "film's_change": {"furthest_move": "In by 0.61 Å", "move_over_0.5_Å": "1 In", "bonds_broken": "1 In–O", "bonds_made": "1 In–O"}, "atoms_within_3.5_Å_xyz": "H 0.00 0.00 0.00; O 0.25 -0.43 -0.85; O 0.71 0.35 1.64; In 0.96 -2.30 0.48; In 1.58 1.15 -1.64; O -2.28 -1.72 -0.64; Hf -1.48 -1.13 -2.41; O -1.72 0.87 -2.41; O -0.60 -2.55 1.74; O -1.46 2.67 0.86; O 3.11 0.89 -0.20; In 0.28 2.47 2.10; O -0.05 2.79 -1.69; In -2.43 -1.66 1.48; O -2.08 0.11 2.71; Hf 2.92 0.30 1.77; O 2.65 -1.70 1.43", "H's_wavenumbers_cm⁻¹": [3365, 1112, 767], "formation_energy_eV": {"r²SCAN": -1.02, "HSE06": -0.95, "DD-PBE0": -0.65, "HISS": -0.69, "HSE06, relaxed": -0.91}, "of_which_the_images'_correction_in_r²SCAN_eV": 0.08, "to_add_for_a_free_energy_eV": {"for its H, against 0.05 bar of H₂": {"100 °C": 0.44}}}, {"charge": "0", "searched_without": "any start from the hydroxyl beside trapped electrons, which with one electron may be a form too, and the lowest", "starting_structures": "2, of which 2 gave electrons to the conduction band", "no_form": "r²SCAN found none here, and the hybrids weren't tried."}, {"charge": "−1", "searched_as": "H⁻ on metal", "starting_structures": "45, of which 3 went to another place or bonding and 14 gave electrons to the conduction band", "hydrogen_is": "H on metal", "hydrogen": [{"nearest_O_Å": 2.444, "its_metals": "In at 1.82 Å (5 O), In at 1.89 Å (5 O)", "Bader_charge_e": -0.43}], "from_the_chosen_site_Å": 2.9, "film's_change": {"furthest_move": "In by 0.30 Å", "bonds_broken": "1 In–O"}, "atoms_within_3.5_Å_xyz": "H 0.00 0.00 0.00; In 0.40 -0.88 -1.55; In -0.64 0.22 1.77; O -1.17 0.87 -1.96; O 0.14 2.46 0.10; O -0.14 -2.02 1.52; O 1.54 0.18 2.00; O 2.21 -1.29 -0.33; O -2.49 0.56 0.68; In 2.52 1.08 0.28; O 1.99 1.10 -1.73; O -0.82 -2.58 -1.23; In 0.32 2.41 -2.09; Hf 2.02 -1.92 1.66; In -1.86 2.77 0.45", "H's_wavenumbers_cm⁻¹": [1706, 890, 712], "highest_filled_Kohn–Sham_level_with_over_8%_on_H,_where_near_or_over_the_valence_edge_eV": {"r²SCAN": -1.09, "HSE06": -1.85, "DD-PBE0": -2.48, "HISS": -2.6, "HSE06, relaxed": -1.91}, "formation_energy_eV": {"r²SCAN": 1.39, "HSE06": 1.26, "DD-PBE0": 0.97, "HISS": 0.86, "HSE06, relaxed": 1.23}, "of_which_the_images'_correction_in_r²SCAN_eV": 0.08, "to_add_for_a_free_energy_eV": {"for its H, against 0.05 bar of H₂": {"100 °C": 0.32, "250 °C": 0.44}}}, {"charge": "−1", "searched_as": "a hydroxyl beside two trapped electrons", "starting_structures": "87, of which 49 gave electrons to the conduction band, 9 went to another place or bonding and 10 trapped their charge elsewhere in the film. The structure given was relaxed from a minimum of another search in this cell", "hydrogen_is": "a hydroxyl", "hydrogen": [{"nearest_O_Å": 0.978, "next_O_Å": 1.83, "between_those_O_Å": 2.64, "nearest_O's_metals": "In at 2.16 Å (6 O), In at 2.21 Å (6 O), In at 2.29 Å (5 O)", "Bader_charge_e": 0.57}], "trapped_electrons": {"of_the_highest_filled_level": "In with 3 O has 34% (and gains 0.91 e), In with 5 O has 6% (and gains 0.14 e)", "closest_of_those_metals": "In–In at 3.15 Å, against 3.33 in the perfect film"}, "from_the_chosen_site_Å": 3.16, "film's_change": {"furthest_move": "O by 1.51 Å", "move_over_0.5_Å": "17 O, 3 In and 1 Hf", "bonds_broken": "10 In–O and 4 Hf–O", "bonds_made": "12 In–O and 4 Hf–O"}, "atoms_within_3.5_Å_xyz": "H 0.00 0.00 0.00; O 0.61 0.74 0.18; O -1.81 -0.26 -0.12; In -1.39 1.83 -0.03; In 2.30 -0.10 -0.86; O 0.84 -0.95 -2.21; In 0.93 0.59 2.35; In -0.88 -1.96 -1.65; O 2.17 -1.16 1.23; O -0.86 -2.66 0.43; O -0.12 -1.23 2.62; Hf -2.01 -1.45 1.75; O -0.82 2.00 2.16; Hf 1.07 -2.84 1.22; O -0.30 3.36 -0.87", "H's_wavenumbers_cm⁻¹": [3466, 1021, 842], "trapped_electrons'_Kohn–Sham_level_eV": {"r²SCAN": -0.28, "HSE06": -0.74, "DD-PBE0": -1.35, "HISS": -1.14, "HSE06, relaxed": -0.84}, "formation_energy_eV": {"r²SCAN": 0.69, "HSE06": 0.46, "DD-PBE0": 0.18, "HISS": 0.15, "HSE06, relaxed": 0.42}, "of_which_the_images'_correction_in_r²SCAN_eV": 0.04, "relaxed_at_+1,_in_r²SCAN_at_the_lower_cutoff": {"over_the_form_given_at_+1_eV": 0.93, "film's_furthest_atom_from_its_first_place_Å": 1.68}}], "level_(+1/−1)_from_the_conduction_edge_eV": {"r²SCAN": 0.85, "HSE06": 0.7, "DD-PBE0": 0.42, "HISS": 0.42, "HSE06, relaxed": 0.67}, "that_level_with_each_form_at_−1_eV": {"searched as H⁻ on metal": {"r²SCAN": 1.21, "HSE06": 1.1, "DD-PBE0": 0.81, "HISS": 0.77, "HSE06, relaxed": 1.07}, "searched as a hydroxyl beside two trapped electrons": {"r²SCAN": 0.85, "HSE06": 0.7, "DD-PBE0": 0.42, "HISS": 0.42, "HSE06, relaxed": 0.67}}, "stable_charge_at_the_conduction_edge,_before_any_hop": {"r²SCAN": "+1", "HSE06": "+1", "DD-PBE0": "+1", "HISS": "+1", "HSE06, relaxed": "+1"}, "those_methods_agree_on_it": true, "notes": ["In the second form at −1, in r²SCAN, the highest filled level lies over the conduction edge or within 0.3 eV of it, so in a larger cell the band may take its electrons.", "In the second form at −1, the film doesn't go back once the defect is undone, but in r²SCAN stays 0.25 eV over where it began."], "note_on_the_runs": "A run of rough relaxations has up to four, with the time of all and the steps of the longest.", "run_times": ["rough r²SCAN relaxations of a search, in our DFT code, 56 runs (155 to 156 atoms): 57 to 3,246 s each on 4 vCPUs (AMD EPYC, AMD EPYC 9755, Intel Xeon).", "relaxations with a learned potential, and not DFT, 2 runs (156 atoms): 7 to 8 s each on one shared H100.", "r²SCAN relaxation and single point, in our DFT code, 5 runs (155 to 156 atoms): 204 to 640 s each on 8 vCPUs (AMD EPYC, AMD EPYC 9755, Intel Xeon).", "single points in HSE06, DD-PBE0, HISS, with the search for lower states, in our DFT code, 4 runs (155 to 156 atoms): 44 to 99 s each on one H100.", "HSE06 relaxation and single point, in our DFT code (156 atoms): 529 s on 16 vCPUs (AMD EPYC).", "r²SCAN force constants by finite differences, in our DFT code, 3 runs (156 atoms): 283 to 396 s each on 8 vCPUs (AMD EPYC, Intel Xeon).", "HSE06 relaxation and single point, in our DFT code, 3 runs (155 to 156 atoms): 25 to 28 s each on one H100.", "the molecule H₂ in each method, in our DFT code (2 atoms): 69 s on one H200.", "single points in r²SCAN, HSE06, DD-PBE0, HISS, with the search for lower states, in our DFT code (155 atoms): 122 s on one H100.", "single points in HSE06, with the search for lower states, in our DFT code (155 atoms): 38 s on one H100."]}